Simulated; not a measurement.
{"formula": "Tl3InAt4", "space_group": "I4/mmm", "property": "refractive index and optical absorption", "method": {"name": "r²SCAN+rVV10 by independent particles, moved to HSE06's gap, without excitons, local fields, phonons or spin–orbit coupling", "program": "dft", "known_error": "In our tests on 54 crystals with direct gaps over 1.2 eV, it missed the refractive index measured below the gap by 3% on average, while Abbe numbers were about a quarter too high, and absorption near the edge was often only half the measured."}, "notes": ["If p, d or f levels of Tl and At form a band edge, spin–orbit coupling mixes them, which can brighten a weak or forbidden transition, though not one that parity forbids.", "The onsets share the error of HSE06's gap. In our tests on ten halides of Tl or Pb, HSE06 without spin–orbit coupling missed the measured gap by 0.3 eV on average, either way.", "In our tests on five halides of Tl or Pb, HSE06's gap with the coupling was 0.4 to 1.0 eV narrower than the measured one.", "Coordinates of k are in the reciprocal axes of the conventional cell.", "The remaining notes are on the crystal's structure and ground state.", "Nearly all the compounds of At from which the hull is built are copies of like elements' compounds, so a missing competing phase is likelier than usual.", "Spin–orbit coupling, left out unless a result names it, is strong in At. In our r²SCAN tests it raised four astatides' formation energies by 0.2 eV per At atom, lowered KAtF₄'s by as much, and narrowed the astatides' gaps by up to 0.9 eV.", "The ground state's two gaps alone don't show whether spin–orbit coupling has inverted the bands.", "Without spin–orbit coupling, a narrow gap in r²SCAN+rVV10 of a compound of Sb, Te, Hg or Tl can be too wide as well as too narrow.", "With spin–orbit coupling a gap in r²SCAN+rVV10 is usually too narrow, unless the bands are inverted, so it needn't be nearer the real one than the gap without."], "caution": "Some of these results are doubtful; see the notes after them.", "values": {"refractive_index_at_long_wavelengths": 2.73, "electronic_permittivity": 7.43, "refractive_index_at_589_nm": 3.2, "refractive_index_at_589_nm_by_polarisation": {"across c": 3.23, "along c": 3.16}, "birefringence_at_long_wavelengths": 0.007, "birefringence_at_589_nm": 0.069, "abbe_number": null, "onset_of_direct_absorption_at_1_per_μm_eV": 1.63, "onset_above_band_gap_eV": 0.25, "onset_of_direct_absorption_at_10_per_μm_eV": 2.62, "direct_absorption_at_589_nm_per_μm": 4.2, "efficiency_of_an_ideal_solar_cell_0.5_μm_thick_by_direct_absorption_percent": 26.0}, "structure": {"cell": {"a": 7.037, "c": 14.076}, "sites": [["Tl", "2a", 0, 0, 0], ["Tl", "4d", 0, 0.5, 0.25], ["In", "2b", 0, 0, 0.5], ["At", "4c", 0, 0.5, 0], ["At", "4e", 0, 0, 0.2514]], "relaxed_in": "r²SCAN+rVV10", "starting_structure": "a guess, made by putting other elements into another crystal's structure, with its cell estimated from like compounds, by learned potentials and a fit to DFT's volumes"}, "ground_state": {"method": "r²SCAN+rVV10", "program": "dft", "energy_above_hull_meV_per_atom": 25, "magnetic_order": "none"}, "notes_on_the_results": {"notes": ["Every transition is moved up by 0.26 eV, which makes the least direct gap 1.38 eV, as in HSE06. That is also its band gap.", "The transition across r²SCAN+rVV10's least direct gap, at the zone-boundary point k = (0.5, 0.5, 0), is weak: its Kane energy 2|p|²/m is 0.96 eV, as a mean over polarisations (0.94 across c and 1.0 along c). That is summed over the 2 transitions within about 0.03 eV of the lowest. The first transition at that point whose mean Kane energy is 1 eV or more lies 1.53 eV higher.", "The polarisations' onsets lie close together: their spread, from where one reaches 1 per μm to where all do, is 0.03 eV.", "Up to 8 eV, the mean ε₂, smoothed by 0.1 eV, has peaks of 19 at 4.0 eV and 3.6 at 7.1 eV.", "Light of 589 nm lies above the direct gap, so the index there is the real part of a complex one, which we haven't tested and which can change fast with the wavelength. The mean index rises by 0.3038 from 656 to 486 nm, for an Abbe number of 7.2, which doesn't count, since the crystal absorbs at or near those wavelengths.", "Sunlight (AM1.5G) offers 33.8 mA/cm² above the band gap of 1.38 eV, of which a film 500 nm thick on a mirror, with no reflection at its front, absorbs 26.3. With only the radiative loss of a perfect absorber with that gap, a film's efficiency would be 26.0%.", "Spin–orbit coupling, which is left out, narrows the least direct gap by 0.54 eV, and may move the onsets by as much. The absorption at 589 nm could then be much stronger. A solar cell's efficiency could be far from this one.", "Spin–orbit coupling may invert these bands, which would make this spectrum's edge false."]}, "run_times": {"this_property": ["HSE06 single point with band energies (8 atoms, 75 k-points, bands at 2 k-points): 61 s on 16 vCPUs (Intel Xeon).", "r²SCAN+rVV10 single point with independent-particle optics, 2 runs (8 atoms, 75 k-points): 49 s (1 k-point for the optics, 16 empty bands) and 5.2 min (58 empty bands, k·p interpolation between the k-points) on 4 vCPUs (Intel Xeon).", "Together these used 40 vCPU-minutes."]}}